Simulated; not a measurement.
{"formula": "RbAgIrF6", "space_group": "C2", "property": "Bader charges", "method": {"name": "r²SCAN, with Bader's analysis of the density", "program": "our DFT code", "known_error": "In our tests on over 100 crystals, our DFT code's and VASP's mean charges of an element differed by 0.01 e in the median, and by about 0.3 e at most, in perchlorates, where our DFT code's match a calculation with all the electrons."}, "notes": ["A Bader charge is not an oxidation state: in a salt it's usually smaller, and in an alloy it also counts how the atoms share the space.", "Our own script averages the atoms' charges, and gives any maximum of the density on a bond between two like atoms of a non-metal or metalloid to those atoms.", "The values leave out spin–orbit coupling.", "The remaining notes are on the crystal's structure and ground state.", "With spin–orbit coupling a gap in r²SCAN is usually too narrow, so it needn't be nearer the real one than the gap without.", "The magnetic orders were compared without spin–orbit coupling, which is strong on Ir, and can change which is lowest.", "r²SCAN can choose the wrong magnetic order, or give one to a crystal that really has none."], "caution": "The crystal's structure or ground state is in some doubt; see the notes after the results.", "structure": {"cell": {"a": 6.161, "b": 10.171, "c": 5.539, "beta": 90.59}, "sites": [["Rb", "2a", 0, 0, 0], ["Ag", "2b", 0, 0.6812, 0.5], ["Ir", "2b", 0, 0.3367, 0.5], ["F", "4c", 0.1346, 0.4744, 0.6891], ["F", "4c", 0.1413, 0.203, 0.692], ["F", "4c", 0.2368, 0.8337, 0.7032]], "relaxed_in": "r²SCAN", "starting_structure": "a calculated one from the Alexandria database"}, "values": {"mean_charges_e": {"Rb": 0.94, "Ag": 0.81, "Ir": 2.16, "F": -0.65}, "mean_basin_volumes_Å3": {"Rb": 27.7, "Ag": 21.8, "Ir": 12.4, "F": 16.3}}, "ground_state": {"method": "r²SCAN", "program": "our DFT code", "energy_above_hull_meV_per_atom": 27, "magnetic_order": "ferromagnetic"}, "notes_on_the_results": {"notes": ["The basins leave out 8% of the cell, where the density is under 0.001 electrons per bohr³.", "The remaining notes are on the crystal's structure and ground state.", "The crystal's relaxation began in space group P312 with 9 atoms in the primitive cell, and didn't keep that symmetry.", "Without a U, the gap in r²SCAN of a compound with moments on an open d shell can be several times too narrow.", "Spin–orbit coupling takes the ground state's largest spin moment from 0.51 to 0.35 μB."]}, "run_times": {"this_property": ["Our DFT code, r²SCAN single point with Bader charges (18 atoms, 144 k-points, spin-polarised): 46 s on 16 vCPUs (AMD EPYC)."]}}